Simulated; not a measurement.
{"material": "amorphous Ti₈₄Si₉Nb₇ oxide", "nominal_atomic_percent": {"Nb": 2.31, "O": 67.05, "Si": 2.97, "Ti": 27.68}, "how_its_cells_were_made": "The learned potential PET-MAD-S 1.6 cooled 6 melts of about 99 atoms (starting temperature 2800 to 3300 K) at 61 to 72 K/ps, with its pressure corrected to DFT's, to 45% of their starting temperature, and then to 300 K in a few ps. VASP, in r²SCAN+rVV10 without spin, then relaxed each glass's atoms and volume at 0 K. Springs kept the hot anions from pairing. So fast a quench leaves more disorder than a real glass has, and the composition may really crystallise or unmix.", "cell": "Number 4 of 6. One cell's values scatter about the glass's.", "atoms_in_the_cell": {"Nb": 2, "O": 65, "Si": 3, "Ti": 27}, "structure": {"method": "A learned potential's quench, last relaxed in r²SCAN+rVV10 by our DFT code.", "cubic_cell_side_angstrom": 10.36, "positions_angstrom": {"Nb": [[2.67, 0.56, 4.56], [3.37, 7.38, 5.81]], "O": [[3.63, 0.05, 2.63], [0.59, 5.23, 0.57], [2.55, 3.74, 5.4], [5.58, 4.97, 9.08], [4.74, 7.59, 8.7], [0.15, 8.06, 9.93], [1.8, 0.98, 6.23], [9.64, 10.12, 5.9], [8.88, 0.25, 0.37], [6.69, 0.99, 6.49], [2.23, 2.04, 3.22], [1.74, 6.41, 8.85], [9.83, 7.96, 7.38], [9.86, 2.63, 6.01], [5.27, 7.88, 6.1], [7.9, 5.07, 0.3], [2.75, 4.68, 2.58], [3.51, 0.68, 9.92], [1.89, 7.45, 2.24], [4.9, 8.77, 0.83], [3.05, 9.51, 7.85], [1.32, 2.1, 8.68], [5.61, 9.91, 8.49], [6.68, 2.25, 4.18], [7.79, 2.95, 1.8], [3.12, 6.36, 4.39], [3.16, 9.16, 5.05], [3.33, 6.09, 0.48], [2.31, 3.09, 0.62], [9.5, 5.42, 6.22], [3.94, 2.16, 7.49], [1.11, 10.0, 3.76], [7.61, 8.44, 5.98], [9.03, 1.37, 8.22], [8.32, 4.03, 4.45], [0.55, 5.31, 4.05], [7.07, 6.15, 4.59], [5.48, 4.02, 6.12], [9.81, 8.65, 2.1], [7.9, 9.36, 8.34], [1.67, 7.52, 6.7], [6.59, 1.88, 9.56], [7.21, 6.91, 8.3], [3.02, 4.2, 8.65], [2.49, 8.48, 10.03], [5.11, 4.71, 3.44], [9.33, 6.08, 8.87], [6.51, 0.24, 1.69], [8.04, 3.88, 7.71], [4.38, 1.31, 5.03], [5.7, 6.2, 1.53], [0.64, 10.21, 8.45], [4.87, 7.75, 3.41], [8.78, 0.62, 3.2], [0.39, 4.26, 7.87], [1.23, 0.74, 0.82], [6.09, 9.94, 4.26], [10.16, 3.26, 2.71], [9.77, 7.71, 4.71], [7.31, 8.22, 2.81], [4.69, 2.29, 1.4], [7.83, 7.98, 0.37], [9.99, 2.96, 10.31], [8.84, 5.79, 2.44], [3.76, 5.83, 7.04]], "Si": [[9.21, 8.58, 5.99], [9.45, 3.91, 6.91], [5.98, 1.02, 5.02]], "Ti": [[2.79, 1.04, 8.17], [7.39, 5.14, 8.89], [6.47, 7.88, 4.5], [3.99, 5.84, 9.05], [0.67, 8.38, 3.3], [1.51, 8.58, 8.42], [1.46, 3.84, 9.62], [6.34, 1.94, 0.99], [3.73, 3.89, 6.75], [8.58, 2.43, 3.35], [10.33, 1.08, 9.98], [7.39, 6.66, 1.56], [9.22, 5.71, 4.3], [7.22, 0.79, 8.23], [10.34, 1.06, 6.93], [6.36, 4.25, 4.61], [6.24, 8.34, 7.67], [4.19, 9.26, 9.62], [0.33, 6.16, 7.66], [9.48, 4.24, 1.18], [8.35, 9.77, 1.91], [1.61, 6.94, 0.52], [4.11, 5.99, 2.56], [2.88, 1.54, 1.37], [8.83, 7.93, 9.2], [5.12, 9.43, 2.49], [1.72, 3.87, 3.71]]}}, "density": {"method": "The volume that VASP's r²SCAN+rVV10 gave after the learned potential's quench.", "known_error": "It was 4% from the measured density (root mean square) in 45 oxide glasses and dense films.", "g_per_cm3": 3.89}, "thermal_conductivity": {"method": "Calculated by the harmonic theory of Allen and Feldman, in r²SCAN+rVV10 without spin, by our plane-wave PAW DFT code. That relaxed the cell's atoms again at its volume, to 0.003 eV/Å, and found its force constants by perturbation theory, at 500 eV and Γ. They were interpolated to 4×4×4 wavevectors, with the long-ranged forces of the Born charges. A mode's diffusivity sums its couplings to the others by the heat flux, and we gave that sum's delta function a Gaussian's standard deviation of 1.3 meV, which is four spacings of the lower half of the modes. The modes have Bose–Einstein statistics, and the structure is frozen at every temperature. Anharmonicity, the long free paths of sound waves, any electrons' heat and a film's interfaces are left out.", "known_error": "It usually reads low, and it failed its check on films. For about 55 bulk oxide glasses at room temperature, it gave a median 0.8 of the measured value, and 0.65 to 1.1 for eight in ten. About a quarter of those were measured as diffusivities, which we multiplied by our own heat capacities. For 19 oxide and nitride films the median was 0.8 too, but that range was 0.5 to 1.6, and it predicted the changes between one laboratory's films no better than assuming none. In–Zn and In–Ga–Zn oxides read 0.45 to 0.75, and no oxide of Hf or Zr could be checked. Other temperatures are nearly unchecked, and the cold values can be much lower still, as Si₃N₄'s was at 100 K.", "at_300_k_w_per_m_k": 1.13, "along_x_y_and_z_at_300_k_w_per_m_k": [1.18, 1.09, 1.13], "by_temperature_w_per_m_k": {"100 K": 0.501, "150 K": 0.738, "200 K": 0.912, "250 K": 1.04, "300 K": 1.13, "400 K": 1.26, "500 K": 1.33, "600 K": 1.37}}, "dielectric_response": {"method": "Perturbation theory in r²SCAN+rVV10 by our DFT code, on a shifted 2×2×2 mesh, with the ions' part from the harmonic modes at Γ. One soft mode can dominate that part in a cell.", "known_error": "These weren't themselves checked against measurements. In 356 oxide cells both constants were a median 2% above those of a method in VASP, whose static constant erred by about 25% against measured oxides. That one was 1.6 to 1.8 times too high for five of nine films with much La or Zr, and only 0.4 to 0.6 of the four highest measured constants, those of Nb₂O₅, SrTa₂O₆, LaLuO₃ and a bismuth borate.", "electronic_dielectric_constant": 5.27, "static_dielectric_constant": 28.0, "mean_born_charges_e": {"Nb": 6.88, "O": -2.6, "Si": 4.16, "Ti": 5.28}}, "run_times": ["r²SCAN+rVV10 relaxation, perturbation theory with a field and Allen–Feldman sums in our DFT code (97 atoms): 706 s on 16 vCPUs (AMD EPYC)."]}